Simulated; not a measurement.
{"formula": "NbN", "space_group": "Fm-3m", "property": "dilute substitutional solute", "of": {"solute": "Au"}, "method": {"name": "r²SCAN supercell, relaxed in a fixed cell and corrected for its strain", "program": "dft", "known_error": "In pure non-magnetic metals, plain r²SCAN missed 22 measured heats of solution by 0.13 eV on average and up to 0.5, 32 changes of volume by 0.6 Å³ and up to 3.8, with transition metals' the worst, and 18 bindings with a vacancy by 0.07 eV and up to 0.2, and all three heats at saturation were 0.3 to 0.7 eV too high; no compound was checked."}, "notes": ["One atom of Au took the place of one of N or Nb in a supercell of 54 atoms that repeats every 9.4 Å, and the atoms were relaxed in the fixed cell. Each of two unlike sites was calculated.", "No site between the atoms was calculated. Each relaxation kept its starting symmetry, so a lower form with less would have been missed. Zero-point motion and the entropy of vibrations are left out.", "The remaining notes are on the crystal's structure and ground state.", "A real form can lie above another if it is made at high pressure or temperature. DFT can also misrank two forms, as r²SCAN puts rutile above anatase, and hcp Co above bcc."], "caution": "Some of these results are doubtful; see the notes after them.", "structure": {"cell": {"a": 4.411}, "sites": [["Nb", "4a", 0, 0, 0], ["N", "4b", 0.5, 0.5, 0.5]], "relaxed_in": "r²SCAN", "starting_structure": "a measured one from the Crystallography Open Database"}, "values": {"replaces": "N", "heat_of_solution_from_its_element_eV": 4.31, "chemical_potential_of_the_replaced_atom_for_that_heat_from_its_element_eV": -1.78, "heat_of_solution_at_saturation_eV": 4.31, "change_of_volume_Å3_per_solute_atom": 17.4, "strongest_binding_with_a_neighbouring_vacancy_that_is_not_rare_at_that_chemical_potential_eV": null}, "ground_state": {"method": "r²SCAN", "program": "dft", "energy_above_hull_meV_per_atom": 231, "magnetic_order": "none"}, "notes_on_the_results": {"notes": ["With a vacancy of N at 3.12 Å, a check fails. The crystal itself has a lower form, into which the defect lets it relax. With the atom put back, the supercell of 54 atoms relaxes to 26 meV per atom under the crystal, or 1.38 eV in all. There Nb has moved furthest, by 0.23 Å, and to within 0.1 Å the space group is Imm2. The electrons or holes that it frees crowd the bands of so small a supercell, which can make its energy far too high. So any figure below for the binding energy is only as calculated, and doesn't count as a value.", "Its heat of solution on N is 4.31 eV, counted from fcc Au (space group Fm-3m). That is for the growth of the host that favours the solute most, with a chemical potential, counted from the element at 0 K, of −1.78 eV for N, in equilibrium with solid Nb₂N from the Materials Project. It would be 4.37 eV on Nb, in the growth that favours each. None of the compounds of Au that were calculated would form first in that growth, so the heat at saturation is the same. The higher that is, the less dissolves. The host lies 128 meV per atom above its competing phases, which set the chemical potentials. Its own atoms' are on average that much higher, and one element's may be several times that, which would shift the heats.", "Relaxing moves the nearest atoms: 6 Nb by 0.31 Å outwards on average. By the cell's stress and the host's bulk modulus, each atom of Au would swell the crystal by 17.4 Å³, or 162% of a mean atom's volume. For the fixed cell's strain, 0.34 eV has been taken off its energy there. For so large a misfit, larger cells changed the heats by up to 0.2 eV in our tests. No moment was put on the solute.", "Its binding energy with a vacancy of N at 3.12 Å is −1.21 eV, so they repel. There the Au, which is on N, moves 0.32 Å towards the empty site. With other neighbours it is 1.34 eV for Nb at 2.21 Å. Each is counted from the solute and the vacancy in cells of their own, with every cell corrected for its strain. With the vacancy of Nb at 2.21 Å, the Au has gone 50% of the way to that site, and the pair might part more easily by leaving it there. A lone vacancy takes −1.14 eV on N and −0.74 eV on Nb, in the growth for which the heat of solution is given. A kind that takes over 0.3 eV more than the cheapest is rare, and its binding doesn't count.", "With a vacancy of Nb at 2.21 Å, a check fails. The crystal itself has a lower form, into which the defect lets it relax. With the atom put back, the supercell of 54 atoms relaxes to 21 meV per atom under the crystal, or 1.16 eV in all. There N has moved furthest, by 0.24 Å, and to within 0.1 Å the space group is I4mm. That bears on no value, but does on any figure above for that site or pair.", "The remaining notes are on the crystal's structure and ground state.", "The crystal lies 231 meV per atom above another structure of this formula, one built by analogy with a form of TaN, in space group P-62m.", "Another structure of this formula, one from the Materials Project in space group P-6m2, lies 225 meV per atom below the crystal."]}, "run_times": {"this_property": ["Choice of a supercell: 3 s on 16 vCPUs (AMD EPYC).", "r²SCAN single point, 5 runs: from 5 s (2 atoms, 18×18×18 k-mesh) to 57 s (53 atoms, 6×6×6 k-mesh) on 4 vCPUs, summing to 1.8 min.", "r²SCAN single point, 12 runs: from 14 s (54 atoms, 3×3×3 k-mesh, spin-polarised) to 99 s (53 atoms, 6×6×6 k-mesh) on 16 vCPUs, summing to 8.4 min.", "r²SCAN relaxation in a fixed cell, 10 runs (3×3×3 k-mesh): from 10 s (54 atoms, 4 steps) to 77 s (53 atoms, 15 steps) on 16 vCPUs, summing to 5.2 min.", "r²SCAN relaxation in a fixed cell (53 atoms, 3×3×3 k-mesh, 8 steps): 3 s on one H100 GPU.", "r²SCAN relaxation in a fixed cell (54 atoms, 3×3×3 k-mesh, 4 steps): 23 s on 4 vCPUs (AMD EPYC 9R45).", "Together these used 3.8 vCPU-hours and 3 s of an H100.", "Its runs, timed or not, include those on the perfect crystal, but not any shared ones behind its elements' energies and its competing phases."]}}